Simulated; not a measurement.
{"formula": "CuGa6", "space_group": "Cmcm", "property": "Bader charges", "method": {"name": "r²SCAN, with Bader's analysis of the density", "program": "our DFT code", "known_error": "In our tests on over 100 crystals, our DFT code's and VASP's mean charges of an element differed by 0.01 e in the median, and by about 0.3 e at most, in perchlorates, where our DFT code's match a calculation with all the electrons."}, "notes": ["A Bader charge is not an oxidation state: in a salt it's usually smaller, and in an alloy it also counts how the atoms share the space.", "Our own script averages the atoms' charges, and gives any maximum of the density on a bond between two like atoms of a non-metal or metalloid to those atoms.", "Electrons between the atoms, as in an electride, count as an atom's unless the density has a maximum there."], "structure": {"cell": {"a": 7.408, "b": 8.309, "c": 7.769}, "sites": [["Cu", "4c", 0, 0.1125, 0.25], ["Ga", "8e", 0.1907, 0, 0], ["Ga", "8f", 0, 0.3238, 0.0127], ["Ga", "8g", 0.212, 0.7771, 0.25]], "relaxed_in": "r²SCAN", "starting_structure": "a calculated one from the Alexandria database"}, "values": {"mean_charges_e": {"Cu": -0.4, "Ga": 0.07}, "mean_basin_volumes_Å3": {"Cu": 14.6, "Ga": 17.5}}, "ground_state": {"method": "r²SCAN", "program": "our DFT code", "energy_above_hull_meV_per_atom": 86, "magnetic_order": "none"}, "run_times": {"this_property": ["Our DFT code, r²SCAN single point with Bader charges (14 atoms, 392 k-points): 21 s on 16 vCPUs (AMD EPYC)."]}}